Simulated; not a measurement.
{"formula": "K4CeU3S8", "space_group": "R-3m", "property": "relaxed structure and formation energy", "method": {"name": "r²SCAN+rVV10", "program": "dft", "known_error": "On compounds of Pa to Cm in our tests, with or without rVV10, it missed over 50 measured formation enthalpies by 0.07 to 0.08 eV per atom and 147 volumes by 2.2% on average. Its competing phases and elements may have used any of our builds. Put on one zero, their energies agreed within 0.13 meV per atom in nine of ten, but about one magnetic run in fifty ended in another state."}, "notes": ["A learned potential took the relaxation's first steps, and DFT finished it. No distortion of lower symmetry was looked for, except any that an order of spins or orbitals brings, so the crystal may be unstable against one.", "The hull is built from a list of measured and predicted phases of these elements, in the same method. Most of those were relaxed by a learned potential and then loosely by DFT, which in a few left the potential's cell as it was.", "In our tests the cohesive energies of Th to Cm missed by up to 1 eV per atom.", "A label such as K1 counts that element's sites, in the structure's order.", "The formation energy is relative to bcc K, fcc Ce, α-U and orthorhombic S₈.", "Our list of phases has no other structure of this formula, so none was compared.", "r²SCAN leaves the 4f electron of trivalent Ce at the Fermi level, which can make an insulator a metal. A partly filled 4f shell has several states in r²SCAN, and a calculation can end in one that is up to 0.1 eV per atom above the lowest.", "A partly filled 5f shell has several states in r²SCAN, and a calculation can end in one that is up to 0.1 eV per atom above the lowest, with another gap and another ranking of the magnetic orders.", "The moments on uranium are the spins alone, without the orbital moment, which opposes the spin and is usually as large or larger. The real moments on uranium, and their order, may be quite different, or they may vanish.", "Uranium has no stable isotope, so this crystal is radioactive.", "r²SCAN+rVV10 can give a metal moments that are too large, or that the real one lacks, and can choose the wrong order.", "The moment on Ce is the spin alone, without the orbital moment, which opposes the spin and is usually larger."], "caution": "Some of these results are doubtful; see the notes after them.", "values": {"formation_energy_eV_per_atom": -1.871, "energy_above_hull_meV_per_atom": 0, "cohesive_energy_eV_per_atom": 5.04, "band_gap_eV": 0.0, "states_at_fermi_level_per_eV_per_atom": 0.05, "unenhanced_sommerfeld_coefficient_mJ_per_K2_per_mol_of_atoms": 0.12, "density_g_per_cm3": 4.85, "volume_Å3_per_atom": 27.13, "magnetic_order": "ferromagnetic", "kind_of_order_is_decided_in_this_method": true, "net_moment_μB_per_formula_unit": 10.0, "formation_energy_with_spin_orbit_eV_per_atom": -1.853, "band_gap_with_spin_orbit_eV": 0.0, "states_at_fermi_level_with_spin_orbit_per_eV_per_atom": null, "dimensions_of_bonding": 3, "is_polar": false, "nearest_neighbours_Å": {"U–S": 2.83, "Ce–S": 2.86, "K–S": 3.17}, "neighbours": {"K1": "6 S at 3.17 Å [KS₆ octahedron, angles 81 to 99°]", "K2": "6 S (2 at 3.20 and 4 at 3.21 Å) [KS₆ octahedron, angles 81 to 99°]", "Ce": "6 S at 2.86 Å [CeS₆ octahedron, angles 86 to 94°]", "U": "6 S (4 at 2.83 and 2 at 2.84 Å) [US₆ octahedron, angles 86 to 94°]", "S1": "3 U at 2.84 Å and 3 K at 3.20 Å", "S2": "2 U at 2.83 Å, 1 Ce at 2.86 Å and 3 K (1 at 3.17 and 2 at 3.21 Å)"}, "lowest_mixture_of_other_formulas": [{"formula": "KUS2", "space_group": "R-3m", "share_of_atoms": 0.75, "formation_energy_eV_per_atom": -1.777, "structure_is_from": "Alexandria"}, {"formula": "KCeS2", "space_group": "R-3m", "share_of_atoms": 0.25, "formation_energy_eV_per_atom": -2.144, "structure_is_from": "the Materials Project"}], "energy_above_that_mixture_meV_per_atom": -3}, "structure": {"cell": {"a": 8.301, "c": 21.824}, "sites": [["K", "3a", 0, 0, 0], ["K", "9e", 0.5, 0, 0], ["Ce", "3b", 0, 0, 0.5], ["U", "9d", 0.5, 0, 0.5], ["S", "6c", 0, 0, 0.2361], ["S", "18h", 0.1647, 0.8353, 0.0968]], "relaxed_in": "r²SCAN+rVV10", "before_relaxation": {"source": "a calculated one from the Alexandria database", "space_group": "R-3m", "cell": {"a": 8.147, "c": 22.321}, "sites": [["K", "3a", 0, 0, 0], ["K", "9e", 0.5, 0, 0], ["Ce", "3b", 0, 0, 0.5], ["U", "9d", 0.5, 0, 0.5], ["S", "6c", 0, 0, 0.2341], ["S", "18h", 0.1633, 0.8367, 0.0981]]}}, "notes_on_the_results": {"notes": ["The values with spin–orbit coupling rest on a further run, with no atom moved and the spins started along c. All the others leave it out. With Pa to Cm we haven't tested the coupling's effect on the formation energy against measurement, and it can differ much between functionals and between programs. The states vary steeply with energy near the Fermi level, so their average can be far from the density at that level itself.", "The states at the Fermi level are averaged over about 0.1 eV. Its bands overlap so little that this average may be what gives it most of them, so they and the Sommerfeld coefficient are only rough.", "Through its 6 S, Ce shares edges with 6 U. Through its 6 S, U shares edges with 2 Ce and 4 U. That count leaves out K.", "It has no gap, as the valence and conduction bands overlap, by at least 0.20 eV. r²SCAN puts the filled 5f levels of uranium too high and the empty ones too low, which can close a gap, and then makes its magnetic order unreliable.", "With spin–orbit coupling it has no gap, as the valence and conduction bands, of both spins together, overlap by at least 0.24 eV. Without it there is none, as they overlap by at least 0.20 eV. The two overlaps come from different k-points, so a change in them needn't all be the coupling's.", "Its bands, in r²SCAN+rVV10, touch or overlap only slightly, and that functional can close a real gap."]}, "run_times": {"relaxation_and_ground_state": ["The learned potential PET-OMat, first guess at the structure, which DFT may not use (16 atoms): 8 s on 4 vCPUs (AMD EPYC).", "r²SCAN+rVV10 single point (16 atoms, 25 k-points, spin-polarised): 4.7 min on 4 vCPUs (Intel Xeon).", "r²SCAN+rVV10 single point, 10 runs (spin-polarised): from 69 s (16 atoms, 5×5×5 k-mesh, light settings) to 54 min (32 atoms, 64 k-points) on 16 vCPUs (Intel Xeon), summing to 1.8 h.", "r²SCAN+rVV10 relaxation (16 atoms, 100 k-points, spin-polarised, 6 steps): 5.8 min on 16 vCPUs (Intel Xeon).", "r²SCAN+rVV10 relaxation, 3 runs (32 atoms, spin-polarised): from 48 min (24 k-points, 5 steps) to 83 min (64 k-points, 5 steps) on 32 vCPUs (Intel Xeon), summing to 3.2 h.", "r²SCAN+rVV10 single point (16 atoms, 5×5×5 k-mesh, light settings): 9 s on 16 vCPUs (Intel Xeon).", "r²SCAN+rVV10 relaxation, with its SCF unconverged, 3 runs (32 atoms, spin-polarised): from 10 min (24 k-points) to 36 min (64 k-points) on 16 vCPUs (Intel Xeon), summing to 68 min.", "r²SCAN+rVV10 single point with band energies, 3 runs (16 atoms, 8×8×8 k-mesh, spin-polarised): from 2.5 min (bands at 65 k-points) to 6.8 min (bands at 10 k-points) on 16 vCPUs, summing to 15 min.", "r²SCAN+rVV10 single point with density of states (16 atoms, 50 k-points, 400-point k-mesh for the density of states, spin-polarised): 2.6 min on 16 vCPUs (Intel Xeon).", "r²SCAN+rVV10+SOC single point with density of states (16 atoms, 50 k-points, 400-point k-mesh for the density of states): 13 min on 16 vCPUs (Intel Xeon).", "r²SCAN+rVV10+SOC single point with band energies (16 atoms, 50 k-points, bands at 12 k-points): 11 min on 16 vCPUs (Intel Xeon).", "Together these used 161 vCPU-hours."]}}